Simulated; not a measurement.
{"property": "formation energy and charge levels of a defect in a 2D semiconductor or insulator", "host": "monolayer WS₂ (2H)", "formula": "WS2", "defect": "an adatom of Cd", "symbol": "Cd_ad", "series": ["Adatoms on monolayer WS₂, with what is put in changing", "Monolayers with Cd as an adatom, with the host changing"], "method": "Plane-wave PAW DFT in our DFT code, on a free-standing monolayer that repeats only in its plane, with no symmetry and no vibrations. r²SCAN+rVV10 made 84 rough relaxations in a cell of 48 sites at one k-point, from different sites, remade bonds, random moves and net spins, and from the lowest neutral shapes among 120 relaxations in a learned potential. The search had no starts from the learned potential PET-MAD. In 3,051 other cases its starts gave a neutral form over 0.1 eV (4% of a typical gap) below the other first starts' in 1.0%, and such a form of another defect in 2.4%. That test covered only neutral states. r²SCAN+rVV10 relaxed the lowest few at each charge in the main cell of 108 sites at Γ, and HSE06, which has no dispersion here, relaxed the lowest few of those, and each charge's shape at the next. r²SCAN+rVV10 also tried HSE06's lowest. rev-vdW-DF2 relaxed only r²SCAN+rVV10's lowest, or failing that HSE06's. Each of these three functionals has its own lattice, which is held. Forces were brought under 0.025 eV/Å. The charges from −2 to +2 were tried. The screened hybrid is a single point on HSE06's structure. It is r²SCAN with a share of exact exchange that follows the sheet's calculated screening, from 7% at short range to 100% at long range. Spin–orbit coupling is only in the values that name it, which are single points with any moment along the normal. Each listed charge's lowest state in the main cell was tested by our DFT code's search for lower electronic states. A charged cell is corrected to a lone defect by our own form of the dielectric-slab correction (after Komsa and others, Phys. Rev. X 4, 031044), with r²SCAN+rVV10's static polarisabilities and the far atoms' potentials.", "lab_check_and_known_error": "This kind missed its lab check for levels, sites and ionisation energies, and passed it for the type of doping. The levels were measured by tunnelling in Mo and W dichalcogenides on substrates, while these sheets are free, and are themselves uncertain by 0.1 to 0.35 eV. With spin–orbit shifts added, HSE06's one-electron levels missed 21 measured depths by 0.30 eV on average (14% of the gap, against a mark of 10%), mostly by being shallower, and ordered 87% of clearly different pairs rightly. Its charge transition levels missed 12 by 0.29 eV (15%), the screened hybrid's by 0.27 (14%), and both ordered only 55% rightly. HSE06 had the measured type of doping in 24 of 26 cases, and the site, shape or spin in 10 of 14, some of them measured on thicker crystals, and two hosts' ionisation energies missed by 3% on average. Before doubtful measurements were set aside those were 25 of 29, 10 of 15 and, for three hosts, 6%. No formation energy was checked against a measurement. In r²SCAN+rVV10, and mostly in Mo and W dichalcogenides, a cell about twice as large moved formation energies and levels by 0.02 eV on average (under 1% of the mean energy or gap), though a shallow carrier's can move by 0.2. In that functional VASP repeated 49 formation energies to 0.02 eV on average (0.7% of their mean size), and 99 levels to under 0.01 eV (0.3% of the gap). In 59 cases from across this kind, a search with three times the starts found an HSE06 state that was over 0.1 eV lower (4% of a typical gap) at 10 of 195 charges, by up to 0.85 eV, though at none in a Mo or W dichalcogenide.", "definitions": "A defect counts as named while its guests stay near their sites and no other atom leaves its own by most of a bond. Other defects of the same atoms, such as swaps, weren't searched in full. Charge transition levels are thermodynamic, between the lowest shapes and spins found at each charge, and include the weakly screened energy of charging a sheet in vacuum. Of the band gaps, only the screened hybrid's and G₀W₀'s have that energy too, so a level just beyond another method's edge (a negative depth) can be inside a free sheet's gap. The screened hybrid's depths can be a few tenths of an eV too large, as its gap is mostly wider than G₀W₀'s and lacks spin–orbit coupling. A substrate or a dielectric would narrow the gap, and make donors and acceptors shallower. A carrier spreads over the cell if its mean weight on the outer half of the atoms is over 60% of that on all. A charge that is only such a carrier isn't counted, and a method that doesn't hold a charge has no value for its levels. A defect that is positive at mid-gap acts as a donor, and one that is negative as an acceptor, while a neutral one may still be a deep trap. There two charges are given where a level lies within 0.1 eV, and a neutral defect's spread carrier counts as given up. The screening length is 2π times the in-plane polarisability. One-electron levels are Kohn–Sham eigenvalues above that method's valence band, aligned by the far atoms with no charge correction. They're among the ten bands on either side of the last filled one, less those that spread over the cell. Without spin or spin–orbit coupling each holds two electrons. HSE06's solid reservoirs have r²SCAN+rVV10's cells, which are scaled to its own minimum unless they hold layers, chains or molecules. In a limit that is rich in one of the host's elements, the monolayer sets the other's, and no further compound is considered. A method in which the monolayer is unstable against its elements has no such limits. Heights count from the bent sheet, and nearest atoms are in Å from the defect's middle, with z along the normal. Moments are Hirshfeld's. A small v is a vacancy.", "notes": ["Cd_ad(0) is counted, in r²SCAN+rVV10 and the runs that start from it, with another shape. There: One Cd lies 2.95 Å beyond the sheet's outer plane of atoms, in line with a site of W along the normal, with 3 S at 3.47 Å and 1 W at 4.50 Å. No covalent bond's length joins the Cd to the sheet.", "In HSE06 the level to the charge +2 lies well inside the valence band, and isn't listed.", "At the charge -1, r²SCAN+rVV10 didn't hold a further electron at the defect.", "At the charge -2, r²SCAN+rVV10 didn't hold a further electron at the defect."], "host_values": {"lattice_constants_Å": {"HSE06": [3.159], "r²SCAN+rVV10": [3.17], "rev-vdW-DF2": [3.173]}, "bonds_in_HSE06_Å": {"W–S": [2.4]}, "band_gap_eV": {"HSE06": 2.36, "screened hybrid": 2.93, "r²SCAN+rVV10": 1.97, "rev-vdW-DF2": 1.86, "r²SCAN+rVV10 with spin–orbit coupling": 1.71, "G₀W₀ from r²SCAN, on HSE06's structure": 2.7}, "valence_band_from_the_vacuum_eV": {"HSE06": -6.11, "screened hybrid": -6.43, "r²SCAN+rVV10": -5.95, "rev-vdW-DF2": -5.93, "r²SCAN+rVV10 with spin–orbit coupling": -5.72}, "static_screening_length_in_r²SCAN+rVV10_Å": 37.7, "formation_energy_eV_per_formula_unit": {"HSE06": -2.74, "r²SCAN+rVV10": -2.55, "rev-vdW-DF2": -2.49}}, "formation_energy_when_neutral_eV": {"caution": "Some of these results are doubtful; see the notes after them.", "from hcp Cd": {"HSE06": 0.84, "r²SCAN+rVV10": 1.11, "rev-vdW-DF2": 0.67}, "notes_on_the_results": {"caution": ["At the charge 0, r²SCAN+rVV10 has another shape or spin than HSE06, and rev-vdW-DF2 starts from that."]}}, "energy_released_as_the_free_neutral_atom_joins_the_sheet_eV": {"HSE06": 0.03, "r²SCAN+rVV10": 0.22, "rev-vdW-DF2": 0.17}, "charge_with_the_Fermi_level_at_mid_gap": {"HSE06": "0", "screened hybrid": "0", "r²SCAN+rVV10": "0", "rev-vdW-DF2": "0"}, "charges_stable_within_the_gap": {"HSE06": [0], "screened hybrid": [1, 0]}, "charge_transition_levels": [{"transition": "(+1/0)", "caution": "Some of these results are doubtful; see the notes after them.", "from_the_vacuum_eV": {"HSE06": -6.15, "screened hybrid": -6.03, "r²SCAN+rVV10": -5.96, "rev-vdW-DF2": -6.24, "r²SCAN+rVV10 with spin–orbit coupling": -5.94}, "above_the_valence_band_eV": {"HSE06": -0.04, "screened hybrid": 0.41, "r²SCAN+rVV10": 0.0, "rev-vdW-DF2": -0.31, "r²SCAN+rVV10 with spin–orbit coupling": -0.22}, "below_the_conduction_band_eV": {"HSE06": 2.4, "screened hybrid": 2.52, "r²SCAN+rVV10": 1.98, "rev-vdW-DF2": 2.17, "r²SCAN+rVV10 with spin–orbit coupling": 1.93}, "notes_on_the_results": {"caution": ["At the charge 0, r²SCAN+rVV10 has another shape or spin than HSE06, and rev-vdW-DF2 starts from that."]}}], "agreement_of_the_methods": "HSE06, r²SCAN+rVV10 and rev-vdW-DF2 agree on the sign of the formation energy from the elements, and span 0.44 eV, or 40% of the largest. HSE06, screened hybrid, r²SCAN+rVV10 and rev-vdW-DF2 agree on its charge at mid-gap. From the vacuum, the 4 functionals' (+1/0) levels span 0.28 eV, or 12% of HSE06's gap.", "states": [{"charge": 1, "method": "HSE06", "net_spin_μB": 1, "structure": "One Cd lies 2.25 Å beyond the sheet's outer plane of atoms, in a hollow, with 3 S at 2.90 Å.", "largest_moments_μB": ["Cd 0.64"], "Bader_charges_e": ["Cd +0.65"], "one_electron_levels_in_the_gap_eV": {"HSE06": ["0.74: down, empty, 55% on Cd, 26% on S, 19% on W"], "r²SCAN+rVV10 with spin–orbit coupling": ["0.33: empty"]}, "charge_correction_eV": 0.95, "nearest_atoms": ["Cd 0.00 0.00 3.82", "S 1.58 0.91 1.56", "S -1.58 0.91 1.56", "S 0.00 -1.83 1.56", "W 1.58 -0.92 0.01", "W 0.00 1.83 0.01", "W -1.59 -0.91 0.01", "S 3.17 -1.83 1.57", "S 0.00 3.66 1.57", "S -3.17 -1.83 1.57"], "next_states_found": [{"higher_by_eV": {"HSE06": 0.01}, "net_spin_μB": 1, "structure": "One Cd lies 2.24 Å beyond the sheet's outer plane of atoms, in line with a site of W along the normal, with 3 S at 2.89 Å and 1 W at 3.80 Å."}]}, {"charge": 0, "method": "HSE06", "net_spin_μB": 0, "structure": "One Cd lies 3.69 Å beyond the sheet's outer plane of atoms, in line with a site of W along the normal, with 3 S at 4.10 and 4.12 (×2) Å and 1 W at 5.25 Å. No covalent bond's length joins the Cd to the sheet.", "Bader_charges_e": ["Cd +0.03"], "one_electron_levels_in_the_gap_eV": {"HSE06": ["0.23: filled, 84% on Cd, 9% on S, 7% on W"], "r²SCAN+rVV10 with spin–orbit coupling": ["0.17 (×2): filled"]}, "nearest_atoms": ["Cd 0.00 0.00 5.25", "S 0.01 1.79 1.56", "S -1.57 -0.95 1.56", "S 1.59 -0.95 1.56", "S -3.15 1.79 1.56", "S 3.17 1.79 1.56", "S 0.01 -3.68 1.56", "W 0.01 -0.04 0.00"]}], "run_times": ["r²SCAN+rVV10 single point in our DFT code (48 atoms): 13 s on 4 vCPUs (AMD EPYC).", "r²SCAN+rVV10 rough relaxations of the search, up to eight in turn, in our DFT code, 18 runs (49 atoms): 36 to 4,563 s each on 4 vCPUs (AMD EPYC 9755).", "relaxations with a learned potential, and not DFT (49 atoms): 6 s on one shared H100.", "r²SCAN+rVV10 single point in our DFT code, 5 runs (108 to 109 atoms): 21 to 121 s each on 16 vCPUs (AMD EPYC, AMD EPYC 9755, Intel Xeon 6975P-C).", "r²SCAN+rVV10 relaxation in our DFT code, 10 runs (109 atoms): 64 to 250 s each on 16 vCPUs (AMD EPYC 9755, Intel Xeon 6975P-C).", "HSE06 single point in our DFT code (108 atoms): 15 s on one H200.", "HSE06 relaxation in our DFT code, 9 runs (109 atoms): 13 to 33 s each on one H100.", "HSE06 search for a lower electronic state in our DFT code, 4 runs (109 atoms): 27 to 80 s each on one H100.", "r²SCAN+rVV10 search for a lower electronic state in our DFT code, 5 runs (109 atoms): 208 to 890 s each on 16 vCPUs (AMD EPYC 9755).", "screened hybrid single point in our DFT code (108 atoms): 20 s on one H200.", "screened hybrid single point with a search for a lower electronic state in our DFT code, 3 runs (109 atoms): 35 to 67 s each on one H100.", "rev-vdW-DF2 single point in our DFT code (108 atoms): 19 s on 16 vCPUs (AMD EPYC).", "rev-vdW-DF2 relaxation with a search for a lower electronic state in our DFT code, 3 runs (109 atoms): 77 to 214 s each on 16 vCPUs (AMD EPYC 9755).", "r²SCAN+rVV10 spin–orbit single point in our DFT code (108 atoms): 9 s on one H200.", "r²SCAN+rVV10 spin–orbit single point with a search for a lower electronic state in our DFT code, 3 runs (109 atoms): 18 to 30 s each on one H100."]}